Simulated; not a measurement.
{"formula": "LaPtCuSn2", "space_group": "I-4m2", "property": "Mössbauer parameters", "of": {"nucleus": "119Sn"}, "method": {"name": "r²SCAN", "program": "dft", "known_error": "In our tests its isomer shifts missed 27 measured ones by 0.12 mm/s on average, and its splittings were typically a quarter off, and too large for tin(II)."}, "notes": ["The parameters are for atoms at rest. Velocities are for the γ ray of 23.87 keV. The splitting has the sign of eQVzz, for the excited level's tabulated quadrupole moment Q of −132 mb (Stone, IAEA, INDC(NDS)-0833, 2021).", "The isomer shift is against CaSnO₃ or SnO₂, from the density at the nucleus by a straight line that is fitted to the measured shifts of 27 sites. How well it ranks similar crystals hasn't been tested.", "Spin–orbit coupling is left out, which can move the gradients at and beside Pt and Sn. In our tests it moved some heavy elements' by next to nothing, and Bi's in Bi₂Se₃ by over half."], "caution": "The crystal's structure or ground state is in some doubt; see the notes after the results.", "values": {"sites": {"Sn": {"isomer_shift_mm_per_s": 1.68, "quadrupole_splitting_mm_per_s": -0.84, "Vzz_1e21_V_per_m2": 9.8, "asymmetry": 0.49, "Vzz_axis": "along c (towards a neighbouring Sn)"}}}, "structure": {"cell": {"a": 4.565, "c": 10.826}, "sites": [["La", "2a", 0, 0, 0], ["Pt", "2c", 0, 0.5, 0.25], ["Cu", "2d", 0, 0.5, 0.75], ["Sn", "4e", 0, 0, 0.3693]], "relaxed_in": "r²SCAN", "starting_structure": "a guess, made by putting other elements into a structure that a learned potential had relaxed, and scaling its cell"}, "ground_state": {"method": "r²SCAN", "program": "dft", "energy_above_hull_meV_per_atom": 91, "magnetic_order": "none"}, "notes_on_the_results": {"notes": ["By Löwdin's projections, Sn's valence shell holds 1.40 s and 3.04 p electrons, of which the p orbital along the axis of Vzz holds 0.90 electrons, and the two across it 1.07 each on average. These counts move charge from anions to cations, so they compare only between sites with like neighbours, and to about 0.03 electron. In our tests an imbalance of under 0.2 electron followed the gradient poorly. In a few test crystals an s electron was worth about +3.6 mm/s of shift, and a p electron −0.4.", "The remaining notes are on the crystal's structure and ground state.", "Another structure of this formula, one from OQMD in space group P2_1/m, lies 90 meV per atom below the crystal."]}, "run_times": {"this_property": ["r²SCAN single point with electric field gradients (5 atoms, 3,888 k-points): 25 s on 16 vCPUs (Intel Xeon).", "r²SCAN single point with electric field gradients (5 atoms, 1,600 k-points): 40 s on 4 vCPUs (Intel Xeon).", "r²SCAN single point (5 atoms, 864 k-points): 62 s on 4 vCPUs (Intel Xeon).", "Together these used 13 vCPU-minutes."]}}